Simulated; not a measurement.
{"formula": "In6WO12", "space_group": "R-3", "property": "point defect", "of": {"defect": "O vacancy", "site": ["O", "18f", 0.0167, 0.1766, 0.8813]}, "method": {"name": "HSE06 supercell at one k-point, with the atoms relaxed from where r²SCAN left them after a search in PBEsol, and corrected for its size, with r²SCAN's changes of energy in a larger supercell of 152 atoms", "program": "VASP 6.6.1, with our DFT code for the band gap and the permittivities, and pydefect 0.10.1 for the correction", "known_error": "Seven anion vacancies' levels were 0.5 eV from measured ones on average; those tests had no larger supercell and no relaxation in the hybrid."}, "notes": ["An element's sites are numbered in the order in which the structure lists them.", "In such a compound of W, HSE06's gap may be too wide as well as too narrow, and the levels' depths err with it.", "The remaining notes are on the crystal's structure and ground state.", "The gap in r²SCAN is typically 20 to 30% too narrow, by our tests."], "caution": "Some of these results are doubtful; see the notes after them.", "values": {"host_band_gap_eV": 3.76, "stable_charges": null, "transition_levels": [{"charges": "+2/0", "above_valence_band_eV": null, "below_conduction_band_eV": null}]}, "structure": {"cell": {"a": 9.517, "c": 8.951}, "sites": [["In", "18f", 0.0331, 0.2492, 0.6442], ["W", "3a", 0, 0, 0], ["O", "18f", 0.0167, 0.1766, 0.8813], ["O", "18f", 0.0193, 0.2186, 0.3945]], "relaxed_in": "r²SCAN", "starting_structure": "a measured one from the Crystallography Open Database"}, "ground_state": {"method": "r²SCAN", "program": "our DFT code", "energy_above_hull_meV_per_atom": 7, "magnetic_order": "none"}, "notes_on_the_results": {"notes": ["Charges from +2 to 0 were calculated, in a supercell of 76 atoms whose images lie 9.5 Å apart. There, at one mean-value k-point, away from Γ, VASP relaxed 14 defect structures with PBEsol, and then, with r²SCAN, the best at each charge that the defect held. A relaxation stops, often at its first step in the second functional, once it is predicted to gain under 4 meV more in the first or 8 meV in the second, and that gain is counted. One that runs out of steps may have up to 50 meV left. The size correction (after Kumagai and Oba) uses a static permittivity of 18 to 45 by axis. Each of two sites of O had its own search through the charges. The numbers here are for the site O1, on which the defect costs least in r²SCAN, to within 0.1 eV, in mid-gap.", "VASP then relaxed the perfect cell and four of the defect's structures in HSE06, on the same lattice. The perfect cell's atoms moved by up to 0.02 Å, which gained 0.05 eV, and the defect's structures were given the same moves beforehand. The valence-band top is the perfect cell's highest level, moved by r²SCAN's step from its k-point to the true top. The gap of 3.76 eV is HSE06's by our DFT code on r²SCAN's structure, plus the 0.06 eV by which relaxing widened it at the cell's k-point. These values leave out spin–orbit coupling, which hardly changes the ground state's gap.", "With r²SCAN, VASP also relaxed the states that are stable or nearly so in a larger supercell, of 152 atoms whose images lie 12.5 Å apart, and corrected them likewise. That changed their energies by +0.19 eV at +2, −0.01 eV at +1 and −0.18 eV at 0. HSE06 wasn't run in that cell, and its energies at those charges are given the same changes. A still larger cell might move a level by up to as much again, either way.", "As the Fermi level rises through the gap, the defect's charge seems to go from +2 to 0. (+2/0) isn't settled: at a charge of +1, the study in r²SCAN, with self-interaction taken out, traps its electron, and the hybrid binds it less than that study does, and by under 0.6 eV if at all, starting from a structure from that study. Whatever that state's energy, the charges +2 and 0 cross 3.51 eV above the valence-band top and 0.25 eV below the conduction-band bottom. The charge of 0 may not be stable at all, since the state at a charge of +1 may lie lower. No negative state was found to be stable in the gap.", "Counting from the valence-band top, the study from r²SCAN's energies, in HSE06's gap of 3.70 eV on r²SCAN's structure, has (+2/+1) at 3.28 eV; (+1/0) unsettled at 3.66 eV. That study's energy at a charge of +1 isn't plain r²SCAN's, whose self-interaction tends to spread a carrier. The trapped electron's energy is taken from its orbital, as calculated in the same structure without that carrier.", "At a charge of +2, its nearest W (at first 1.92 Å away) moves about 0.25 Å outwards, and its 2 nearest In (at first 2.22 to 2.30 Å away) move about 0.2 Å outwards. At a charge of 0, its nearest W (at first 1.92 Å away) moves about 0.15 Å outwards, and its 2 nearest In (at first 2.22 to 2.30 Å away) move about 0.2 Å inwards.", "The defect's own relaxation in HSE06 gained 0.05 eV at +2 and 0.06 eV at 0. With self-interaction taken out, the study in r²SCAN traps an electron 0.42 eV from the conduction-band bottom, at a charge of +1. Methods can differ by half an eV or more on such a carrier, even on one structure.", "No run was made at a negative charge, since the search stops where PBEsol shows no level of the defect's own for more electrons, so such a state isn't ruled out.", "The levels on the other site are only for information, and are from r²SCAN's energies in the first supercell, counted from HSE06's valence-band top. On O2 it costs 0.39 eV more in mid-gap, and has (+2/0) unsettled at 2.98 eV. Another site is within 0.1 eV of the cheapest somewhere in the gap, and its deepest level may differ from the reported site's by over 0.25 eV, so the real crystal may have both sites' levels. So a lower state on another site may have been missed.", "These further numbers aren't settled. A state at a charge of +1 isn't counted, since a carrier is bound less than in r²SCAN with its self-interaction taken out. If it is counted, then by HSE06's own states, at +2, +1 and 0, the metastable (+2/+1) lies 0.25 eV below the conduction-band bottom.", "The study in r²SCAN has these doubts, which the hybrid hasn't tested. A separate search, for the crystal's neutral vacancies, which our DFT code relaxed from a learned potential's guesses, found this defect lower without the larger supercell, with a formation energy at the valence-band top of 1.59 eV at a charge of 0, though perhaps on another site. So a stable charge or a level may be missing or wrong here."]}, "run_times": {"this_property": ["Our DFT code, r²SCAN single point (19 atoms, 54 k-points): 5 s on 4 vCPUs (Intel Xeon 6975P-C).", "Our DFT code, HSE06 single point with band energies (19 atoms, 54 k-points, bands at 2 k-points): 58 s on 16 vCPUs (AMD EPYC).", "Our DFT code, r²SCAN single point with band energies (19 atoms, 100 k-points, bands at 4 k-points): 14 s on 4 vCPUs (Intel Xeon Platinum 8488C).", "Our DFT code, r²SCAN DFPT Γ-point phonons, permittivity and Born charges with their ground state (19 atoms, 81 k-points, further k-points of its own for the field's response): 52 s on 16 vCPUs (AMD EPYC).", "pydefect, finite-size charge corrections, 30 runs: 2 to 5 s each on 4 vCPUs, summing to 97 s.", "Its runs, timed or not, include those on the perfect crystal, and the semilocal search for the defect's structures."]}}